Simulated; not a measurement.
{"property": "binding energies and charge levels of a defect pair", "host": "Hf₀.₅Zr₀.₅O₂ in hafnia's polar orthorhombic form, with Hf and Zr in alternate (001) planes", "formula": "HfZrO4", "space_group": "Pc", "defect": "Ga on a site of Hf next to Sc on a site of Hf", "symbol": "Ga_Hf–Sc_Hf", "method": "The defects' values and the gaps are calculated by DFT, and not measured. The main ones are the hybrid HSE06's, with PBE0's and r²SCAN's beside them where those were obtained. The program is the DFT code, a plane-wave PAW code, at 420 eV, with one mean-value k-point in each supercell. In every functional the cell is held at r²SCAN's lattice, and the host's sites and the distances between them are r²SCAN's. At each charge r²SCAN relaxed many starts in the small cell (sites, bonds made or broken, spins and random moves), and the best of those in the main cell. HSE06 then relaxed the best few at the charges that might be stable, with further starts where a carrier might settle on one atom. PBE0, whose gap is wider, relaxed HSE06's lowest states again. Charged cells have Kumagai and Oba's correction (Phys. Rev. B 89, 195205), by our own code, with the static permittivity. Band edges are the perfect crystal's in the same functional, a hybrid's from a coarse mesh plus r²SCAN's change to a fine one, and they aren't shifted to the measured gap. As a check of the size, r²SCAN's lowest structures were relaxed again in the large cell. There is no spin–orbit coupling, dispersion term or vibrational energy. Each run's spin is collinear and fixed. Open shells with no net spin were tried only on dangling bonds in a covalent crystal, or where some moments had turned over by themselves. Holes on separate anions were mostly tried only with parallel spins, so their net spin is undecided.", "known_error": "Against 60 measured levels of pairs, most of them in Si and none a deep one in an oxide, this method's HSE06 missed by 0.09 eV on average and by at most 0.42, so close levels or spins may be in the wrong order, and 14 of the 60 came out metastable or at or beyond a band's edge. Against 18 measured binding energies HSE06 missed by 0.21 eV on average and by at most 0.74, nearly always binding too strongly. Other functionals' values weren't checked against measurements. Levels in wide-gap oxides and nitrides are probably less sure, since they move with the share of exact exchange. The large cell moved about 95% of r²SCAN's levels and bindings by 0.09 eV or less, though it tends to move a layered host's further. Searching 61 defects again, with three times the random moves, found a lower state in HSE06 for 5 of them, by 0.2 to 0.5 eV, and at 7 of 183 stable charges.", "definitions": "The two parts are nearest neighbours of their kinds of site, and an interstitial lies beside its partner or on an atom beside it. A binding energy is the separate parts' energy less the pair's, so it's positive where they attract. At a fixed charge the parts share it in the cheapest way that their counted states allow, which may leave a hole (h⁺) or an electron (e⁻) to the crystal. At a given Fermi level each has its own stable charge, and electrons come and go at that level. A neutral defect is the lowest of its neutral state and its charged ones with their carriers given to the crystal, at the band's edge or self-trapped. Each charge has the lowest sites, shape and spin that were found for it, so a level may join states on unlike sites. Levels are thermodynamic. Stable charges, structures and unlabelled values are HSE06's. A level at or just beyond an edge is of a localised state, and may lie inside the real gap, above all where HSE06's is too narrow. Another functional's values are for the same charges, from its own valence band, and may lie outside its own gap. They're left out where no such state was obtained in it, or its lowest isn't counted. A state isn't counted if a carrier has over 30% of its weight spread on the far half of the atoms, so shallow, hydrogen-like levels are missing, and such a donor or acceptor shows as charged across the gap. Nor is one in which the host breaks down at an extreme charge, by joining its anions with more holes than the parts bring or by further atoms leaving their sites, though most that have a milder charge's shape do count, as do most pairs with v_O at +2. Such states weren't searched in full. A state's energy is its cell's less the perfect cell's, with its electrons exchanged at the valence band's top and no reservoir for its atoms. Its nearest atoms are in Å from its middle. An atom's moment is the spin in its share of the cell, which can be a neighbour's dangling bond's. A small v is a vacancy.", "notes_with_values_in_HSE06_unless_they_name_another_method": ["At charges of +5 and above the search is much less sure in this polar host. In HSE06, like defects in polar HfO₂ and Hf₀.₅Zr₀.₅O₂ differed there by up to 2 eV.", "Some of these results are doubtful; see the notes after them."], "band_gap_eV": {"HSE06": 5.58, "PBE0": 6.35, "r2SCAN": 4.47}, "binding_energies": {"at_fixed_charge": [{"reaction": "Ga_Hf(+1) + Sc_Hf(0) → Ga_Hf–Sc_Hf(+1)", "doubt": "Undecided, since in HSE06 it would move by -1.1 eV with the rearranged states that aren't counted.", "binding_eV": {"HSE06": 1.06, "r2SCAN": 0.64}}, {"reaction": "Ga_Hf(0) + Sc_Hf(0) → Ga_Hf–Sc_Hf(0)", "doubt": "Undecided, since in HSE06 it would move by -0.9 eV with the rearranged states that aren't counted.", "binding_eV": {"HSE06": 0.89, "PBE0": 0.89, "r2SCAN": 0.47, "r2SCAN_in_the_large_cell": 0.48}}, {"reaction": "Ga_Hf(-1) + Sc_Hf(-1) → Ga_Hf–Sc_Hf(-2)", "binding_eV": {"HSE06": -0.12, "PBE0": -0.12, "r2SCAN": -0.12, "r2SCAN_in_the_large_cell": -0.14}}, {"reaction": "Ga_Hf(-3) + Sc_Hf(-1) → Ga_Hf–Sc_Hf(-4)", "binding_eV": {"HSE06": -0.32, "PBE0": -0.33, "r2SCAN": -0.29, "r2SCAN_in_the_large_cell": -0.34}}], "by_fermi_level_in_HSE06": [{"fermi_level": "the host's own trapped hole's", "reaction": "Ga_Hf(+1) + Sc_Hf(+1) + e⁻ → Ga_Hf–Sc_Hf(+1)", "doubt": "Undecided, since in HSE06 it would move by -2.3 eV with the rearranged states that aren't counted.", "binding_eV": {"HSE06": 0.91}}, {"fermi_level": "mid-gap", "reaction": "Ga_Hf(-1) + Sc_Hf(-1) → Ga_Hf–Sc_Hf(-2)", "binding_eV": {"HSE06": -0.12}}, {"fermi_level": "the conduction band's bottom", "reaction": "Ga_Hf(-3) + Sc_Hf(-1) → Ga_Hf–Sc_Hf(-4)", "binding_eV": {"HSE06": -0.32}}], "between_neutral_defects_in_HSE06": {"binding_eV": {"HSE06": 0.89}, "with_their_carriers_in_the_crystal": []}}, "stable_charges_in_HSE06": [1, 0, -2, -4], "charge_transition_levels": [{"transition": "(+1/0)", "above_valence_band_eV": {"HSE06": 0.72, "r2SCAN": 0.06}, "below_conduction_band_in_HSE06_eV": 4.86}, {"transition": "(0/-2)", "above_valence_band_eV": {"HSE06": 1.29, "PBE0": 1.67, "r2SCAN": 0.45, "r2SCAN_in_the_large_cell": 0.46}, "below_conduction_band_in_HSE06_eV": 4.3}, {"transition": "(-2/-4)", "above_valence_band_eV": {"HSE06": 5.4, "PBE0": 5.8, "r2SCAN": 4.6, "r2SCAN_in_the_large_cell": 4.63}, "below_conduction_band_in_HSE06_eV": 0.18}], "levels_of_metastable_charges_between": [{"transition": "(0/-1)", "above_valence_band_eV": {"HSE06": 1.43, "r2SCAN": 0.41}, "below_conduction_band_in_HSE06_eV": 4.15}, {"transition": "(-1/-2)", "above_valence_band_eV": {"HSE06": 1.15, "r2SCAN": 0.49}, "below_conduction_band_in_HSE06_eV": 4.44}, {"transition": "(-2/-3)", "above_valence_band_eV": {"HSE06": 5.54, "r2SCAN": 4.73}, "below_conduction_band_in_HSE06_eV": 0.04}, {"transition": "(-3/-4)", "above_valence_band_eV": {"HSE06": 5.27, "r2SCAN": 4.48}, "below_conduction_band_in_HSE06_eV": 0.31}], "parts_alone": {"Ga_Hf": {"stable_charges_in_HSE06": [1, 0, -1, -3], "charge_transition_levels": [{"transition": "(+1/0)", "above_valence_band_eV": {"HSE06": 0.55, "PBE0": 0.93, "r2SCAN": -0.11}, "below_conduction_band_in_HSE06_eV": 5.04}, {"transition": "(0/-1)", "above_valence_band_eV": {"HSE06": 0.85, "PBE0": 1.24, "r2SCAN": 0.22, "r2SCAN_in_the_large_cell": 0.21}, "below_conduction_band_in_HSE06_eV": 4.73}, {"transition": "(-1/-3)", "above_valence_band_eV": {"HSE06": 5.3, "PBE0": 5.69, "r2SCAN": 4.52, "r2SCAN_in_the_large_cell": 4.53}, "below_conduction_band_in_HSE06_eV": 0.28}], "levels_of_metastable_charges_between": [{"transition": "(-1/-2)", "above_valence_band_eV": {"HSE06": 5.43, "PBE0": 5.84, "r2SCAN": 4.62, "r2SCAN_in_the_large_cell": 4.63}, "below_conduction_band_in_HSE06_eV": 0.15}, {"transition": "(-2/-3)", "above_valence_band_eV": {"HSE06": 5.17, "PBE0": 5.55, "r2SCAN": 4.42, "r2SCAN_in_the_large_cell": 4.43}, "below_conduction_band_in_HSE06_eV": 0.41}]}, "Sc_Hf": {"stable_charges_in_HSE06": [1, 0, -1], "charge_transition_levels": [{"transition": "(+1/0)", "above_valence_band_eV": {"HSE06": 0.5, "PBE0": 0.88, "r2SCAN": -0.13, "r2SCAN_in_the_large_cell": -0.12}, "below_conduction_band_in_HSE06_eV": 5.09}, {"transition": "(0/-1)", "above_valence_band_eV": {"HSE06": 0.72, "PBE0": 1.1, "r2SCAN": 0.09, "r2SCAN_in_the_large_cell": 0.09}, "below_conduction_band_in_HSE06_eV": 4.87}]}}, "states": [{"method": "HSE06", "charge": 1, "stable_for_fermi_levels_eV": [0.0, 0.72], "net_spin_μB": 1, "structure": "One O lies between the sites, with 1 O at 1.31 Å, 1 Sc at 2.16 Å and 1 Zr at 2.30 Å. One Sc lies 0.36 Å from a 7-fold site of Hf, with 7 O at 2.03 to 2.18 Å. One Ga lies 0.47 Å from a 7-fold site of Hf, with 5 O at 1.88 to 2.14 Å. A 4-fold site of O is empty, 1.20 Å from the O, 2.51 Å from the Sc and 2.55 Å from the Ga. Its largest moments, in μB, are 0.54 on O and 0.35 on O.", "energy_eV": {"HSE06": 25533.305}, "of_which_Kumagai_Oba_correction_eV": -0.229, "nearest_atoms": ["O 0.02 -1.07 -0.77", "Sc 1.56 -0.77 0.72", "Ga -1.31 1.76 0.83", "O 0.37 -2.26 -0.35", "O -0.79 2.52 2.47", "O -2.21 3.10 -0.15", "O -2.66 0.55 1.63", "O 0.32 2.32 -0.21", "O 2.66 0.50 1.84", "O 1.89 -1.89 2.41", "O 2.38 0.50 -0.75", "O -0.06 0.22 1.65", "O 3.06 -1.93 -0.23", "Zr -1.80 -1.00 -2.16", "Zr 1.05 1.55 -2.02", "O -0.07 0.10 -3.13", "O -2.25 -2.01 -0.34", "O -2.93 0.31 -0.93", "O -0.77 -2.65 -2.84", "O 1.85 -1.94 -2.79", "O -3.43 3.19 2.34"]}, {"method": "HSE06", "charge": 0, "stable_for_fermi_levels_eV": [0.72, 1.29], "net_spin_μB": 0, "structure": "One O lies between the sites, with 1 O at 1.44 Å, 1 Sc at 2.06 Å and 1 Zr at 2.18 Å. One Sc lies on a 7-fold site of Hf, with 7 O at 2.06 to 2.20 Å. One Ga lies 0.45 Å from a 7-fold site of Hf, with 5 O at 1.88 to 2.13 Å. A 4-fold site of O is empty, 1.17 Å from the O, 2.42 Å from the Sc and 2.53 Å from the Ga.", "energy_eV": {"HSE06": 25534.024}, "of_which_Kumagai_Oba_correction_eV": 0, "nearest_atoms": ["O 0.05 -1.03 -0.79", "Sc 1.49 -0.82 0.67", "Ga -1.29 1.75 0.86", "O 0.33 -2.38 -0.37", "O -0.76 2.54 2.49", "O -2.19 3.11 -0.12", "O -2.65 0.57 1.68", "O 0.35 2.31 -0.17", "O 1.89 -1.89 2.42", "O 2.64 0.49 1.85", "O -0.07 0.23 1.71", "O 3.08 -1.92 -0.21", "O 2.41 0.51 -0.73", "Zr -1.72 -0.97 -2.06", "Zr 1.08 1.54 -1.99", "O -0.04 0.14 -3.16", "O -2.28 -2.01 -0.28", "O -2.91 0.33 -0.87", "O -0.76 -2.62 -2.83", "O 1.89 -1.93 -2.79"], "next_state_found": {"method": "HSE06", "higher_by_eV": {"HSE06": 0.21}, "net_spin_μB": 0, "structure": "One O lies between the sites, with 1 O at 1.43 Å, 1 Ga at 1.93 Å and 1 Sc at 2.17 Å. One Ga lies 0.46 Å from a 7-fold site of Hf, with 5 O at 1.85 to 2.26 Å. One Sc lies on a 7-fold site of Hf, with 7 O at 2.04 to 2.26 Å. A 4-fold site of O is empty, 1.14 Å from the O, 2.35 Å from the Ga and 2.27 Å from the Sc. Of the host's other atoms, these have drawn together: Zr–O from 3.23 to 2.60 Å."}}, {"method": "HSE06", "charge": -1, "stable_for_fermi_levels_eV": null, "net_spin_μB": 1, "structure": "One Sc lies on a 7-fold site of Hf, with 7 O at 2.05 to 2.41 Å. One Ga lies on a 7-fold site of Hf, with 6 O at 1.98 to 2.06 Å. Those two atoms are 3.98 Å apart. Its largest moments, in μB, are 0.83 on O.", "energy_eV": {"HSE06": 25535.453}, "of_which_Kumagai_Oba_correction_eV": 0.374}, {"method": "HSE06", "charge": -2, "stable_for_fermi_levels_eV": [1.29, 5.4], "net_spin_μB": 0, "structure": "One Sc lies on a 7-fold site of Hf, with 7 O at 2.05 to 2.43 Å. One Ga lies on a 7-fold site of Hf, with 6 O at 1.92 to 2.26 Å. Those two atoms are 3.67 Å apart.", "energy_eV": {"HSE06": 25536.599}, "of_which_Kumagai_Oba_correction_eV": 0.877, "nearest_atoms": ["Sc -1.34 -1.25 -0.03", "Ga 1.34 1.25 0.03", "O 0.36 -0.15 -0.83", "O 1.80 0.36 1.73", "O -0.05 2.33 1.05", "O -2.32 0.38 -0.82", "O 3.00 0.33 -0.80", "O 2.19 2.65 -1.28", "O -0.85 -0.33 1.81", "O -2.77 -2.31 1.18", "O -0.32 -2.65 -1.33", "O 2.55 2.74 1.23", "O -0.11 -2.68 1.21", "O -3.02 -2.37 -1.38", "O -0.52 2.56 -1.49"], "next_state_found": {"method": "HSE06", "higher_by_eV": {"HSE06": 0.15}, "net_spin_μB": 0, "structure": "One Sc lies on a 7-fold site of Hf, with 7 O at 2.04 to 2.43 Å. One Ga lies on a 7-fold site of Hf, with 6 O at 1.94 to 2.26 Å. Those two atoms are 3.66 Å apart."}}, {"method": "HSE06", "charge": -3, "stable_for_fermi_levels_eV": null, "net_spin_μB": 1, "structure": "One Sc lies on a 7-fold site of Hf, with 7 O at 2.04 to 2.37 Å. One Ga lies 0.35 Å from a 7-fold site of Hf, with 5 O at 1.95 to 2.47 Å. Those two atoms are 3.49 Å apart. Its largest moments, in μB, are 0.49 on Ga.", "energy_eV": {"HSE06": 25542.138}, "of_which_Kumagai_Oba_correction_eV": 1.506}, {"method": "HSE06", "charge": -4, "stable_for_fermi_levels_eV": [5.4, 5.58], "net_spin_μB": 0, "structure": "One Ga lies on a 7-fold site of Hf, with 4 O at 1.98 to 2.39 Å. One Sc lies on a 7-fold site of Hf, with 7 O at 2.06 to 2.35 Å. Those two atoms are 3.63 Å apart.", "energy_eV": {"HSE06": 25547.408}, "of_which_Kumagai_Oba_correction_eV": 2.236, "nearest_atoms": ["Ga 1.28 -1.28 -0.11", "Sc -1.28 1.28 0.11", "O 0.42 0.42 -0.66", "O -2.22 -0.41 -0.62", "O -2.71 2.31 1.35", "O -0.80 0.32 1.98", "O 3.21 -0.36 -0.69", "O -0.23 2.77 -1.19", "O -0.05 2.68 1.37", "O 1.87 -0.40 1.96", "O -2.92 2.33 -1.21", "O -0.20 -2.43 1.37", "O 2.64 -2.88 1.39", "O -0.65 -2.74 -1.37", "O 2.87 -3.21 -1.42"]}, {"method": "HSE06", "charge": -5, "stable_for_fermi_levels_eV": null, "net_spin_μB": 1, "structure": "One Ga lies 0.34 Å from a 7-fold site of Hf, with 4 O at 1.96 to 2.50 Å. One Sc lies on a 7-fold site of Hf, with 7 O at 2.06 to 2.36 Å. Those two atoms are 3.66 Å apart. Its largest moments, in μB, are 0.38 on Zr and 0.23 on Zr.", "energy_eV": {"HSE06": 25553.032}, "of_which_Kumagai_Oba_correction_eV": 3.094}, {"method": "HSE06", "charge": -6, "stable_for_fermi_levels_eV": null, "net_spin_μB": 0, "structure": "One Ga lies on a 7-fold site of Hf, with 5 O at 2.03 to 2.62 Å and 1 Zr at 2.87 Å. One Sc lies on a 7-fold site of Hf, with 7 O at 2.01 to 2.54 Å. Those two atoms are 3.63 Å apart. Of the host's other atoms, these have drawn together: O–Zr from 3.23 to 2.23 Å.", "energy_eV": {"HSE06": 25558.92}, "of_which_Kumagai_Oba_correction_eV": 3.975}], "search": {"charges_tried": [-8, -7, -6, -5, -4, -3, -2, -1, 0, 1], "r2SCAN_relaxations_in_the_small_cell": 488, "r2SCAN_relaxations_in_the_main_cell": 66, "HSE06_relaxations": 41}, "host_crystal": {"lattice": "relaxed in r²SCAN", "primitive_cell_Å": ["0.0000 5.0513 0.0000", "-0.0078 0.0000 5.0786", "5.2656 0.0000 -0.0080"], "atoms_Å": ["Hf 0.1747 1.1744 0.0010", "Zr 5.1052 3.8692 2.5347", "Zr 2.4724 1.1821 2.5387", "Hf 2.8075 3.8769 -0.0031", "O 0.6838 2.1651 1.8207", "O 4.5383 2.8609 4.3656", "O 1.9054 2.1904 4.3696", "O 3.3166 2.8862 1.8166", "O 1.2180 4.8622 3.8199", "O 4.0558 0.1906 1.2611", "O 1.4230 4.8608 1.2651", "O 3.8508 0.1891 3.8159"], "static_permittivity_in_r2SCAN_xx_yy_zz": [20.5, 25.8, 24.5], "supercells": {"small": {"atoms": 96, "nearest_image_Å": 10.5}, "main": {"atoms": 144, "nearest_image_Å": 12.5, "matrix": [[-2, 1, -1], [1, -2, -1], [-1, -2, 1]], "k_point": [0.188, 0.187, -0.25]}, "large": {"atoms": 312, "nearest_image_Å": 16}}}, "notes_on_the_results": {"notes_with_values_in_HSE06_unless_they_name_another_method": ["Ga_Hf–Sc_Hf(+1) has more of the host's atoms off their sites than at -2, so its further carriers may be held by the rearranged host as much as by the defect.", "Ga_Hf–Sc_Hf(+1) wasn't searched in full, and its shape wasn't carried to further charges.", "Ga_Hf–Sc_Hf(0) has more of the host's atoms off their sites than at -2, so its further carriers may be held by the rearranged host as much as by the defect.", "Ga_Hf–Sc_Hf(-4) is metastable: in r²SCAN the same atoms are 0.23 eV lower as another defect, which isn't counted and wasn't itself searched. There: One Zr lies on a 7-fold site of Hf, with 7 O at 2.05 to 2.23 Å. One O lies between the sites, with 2 Zr at 2.04 to 2.06 Å, 1 Hf at 2.17 Å and 3 O at 2.41 to 2.49 Å. One Ga lies 0.91 Å from a 7-fold site of Hf, with 2 O at 1.88 to 2.01 Å and 1 Zr at 2.92 Å. One Sc lies on a 7-fold site of Zr, with 7 O at 2.05 to 2.32 Å. A 3-fold site of O is empty, 4.05 Å from the Zr, 1.18 Å from the O and 1.58 Å from the Ga.", "Ga_Hf–Sc_Hf(-4) has more electrons than such parts usually hold, near the conduction band, so some may be the host's own.", "Ga_Hf–Sc_Hf(-6) has a state in which atoms of the host have left their sites, which isn't counted, whether the host or a guest holds the further electrons. It would lie under the more positive charges for a Fermi level above 5.55 eV.", "Ga_Hf–Sc_Hf(-4) has a state in which atoms of the host have left their sites, which isn't counted, whether the host or a guest holds the further electrons. It would lie under the more positive charges for a Fermi level above 5.26 eV. The state that is given lies 0.30 eV above it.", "The search of Ga_Hf–Sc_Hf(+1) was cut short, or few of its relaxations ended as this defect, so a lower state may be missing.", "Ga_Hf(-3) has more electrons than such parts usually hold, near the conduction band, so some may be the host's own.", "As the cell gives it, Ga_Hf would also take the charge -4 within 0.5 eV of the conduction band. That isn't counted, as those electrons may be the host's own, and so may those of any level as near to that band.", "Ga_Hf(-5) has a state in which atoms of the host have left their sites, which isn't counted, whether the host or a guest holds the further electrons. It would lie under the more positive charges for a Fermi level above 5.51 eV.", "Ga_Hf(-4) has a state in which atoms of the host have left their sites, which isn't counted, whether the host or a guest holds the further electrons. It would lie under the more positive charges for a Fermi level above 5.48 eV.", "Ga_Hf(-3) has a state in which atoms of the host have left their sites, which isn't counted, whether the host or a guest holds the further electrons. It would lie under the more positive charges for a Fermi level above 5.20 eV. The state that is given lies 0.20 eV above it.", "Ga_Hf(+1) has a state in which atoms of the host have joined or left their sites to take the further holes, which isn't counted. It would lie under the less positive charges for a Fermi level below 1.22 eV. The state that is given lies 1.04 eV above it.", "Ga_Hf(+2) has a state in which atoms of the host have joined or left their sites to take the further holes, which isn't counted. It would lie under the less positive charges for a Fermi level below 1.06 eV.", "As the cell gives it, Sc_Hf would also take the charge -5 within 0.5 eV of the conduction band. That isn't counted, as those electrons may be the host's own, and so may those of any level as near to that band.", "Sc_Hf(+1) has a state in which atoms of the host have joined or left their sites to take the further holes, which isn't counted. It would lie under the less positive charges for a Fermi level below 1.05 eV. The state that is given lies 0.88 eV above it.", "Sc_Hf(+2) has a state in which atoms of the host have joined or left their sites to take the further holes, which isn't counted. It would lie under the less positive charges for a Fermi level below 0.81 eV.", "In HSE06 the host traps a hole by itself, 0.34 eV from the band's edge, so a further one that a defect holds no more than 0.05 eV deeper isn't counted."]}, "run_times": ["search of many r²SCAN relaxations, four at a time, in the small cell, 12 runs (96 atoms): 1,262 to 3,729 s each on 16 vCPUs (AMD EPYC).", "r²SCAN relaxation, in the main cell, 67 runs: 71 to 498 s each on 8 vCPUs (AMD EPYC, Intel Xeon).", "HSE06 band edges, in the primitive cell (12 atoms): 27 s on 32 vCPUs (AMD EPYC).", "r²SCAN band edges, in the primitive cell, 2 runs (12 atoms): 9 to 48 s each on 32 vCPUs (AMD EPYC).", "HSE06 relaxation, in the main cell, 42 runs: 7 to 29 s each on one H100.", "r²SCAN relaxation, in the large cell: 78 s on 32 vCPUs (AMD EPYC).", "r²SCAN relaxation, in the large cell, 4 runs: 7 to 16 s each on one H100.", "PBE0 relaxation, in the main cell, 5 runs: 6 to 14 s each on one H100.", "PBE0 band edges, in the primitive cell (12 atoms): 24 s on 32 vCPUs (AMD EPYC)."]}